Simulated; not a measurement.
{"formula": "MgPd5Al", "space_group": "P4/mmm", "property": "electric field gradients and quadrupole couplings", "method": {"name": "r²SCAN", "program": "our DFT code", "known_error": "In our tests on 74 crystals, 83 quadrupole couplings of various elements lay typically 10% from the measured ones, and within 25% four times in five, though small ones can be far off."}, "notes": ["The gradients are for atoms at rest. Vzz is the tensor's principal value of largest size. A coupling is the size of eQVzz/h, for the isotope's tabulated quadrupole moment Q (Stone, IAEA, INDC(NDS)-0833, 2021). A site's number counts its element's sites in the structure's order."], "caution": "Some of these results are doubtful; see the notes after them.", "structure": {"cell": {"a": 4.05, "c": 6.696}, "sites": [["Mg", "1a", 0, 0, 0], ["Pd", "1c", 0.5, 0.5, 0], ["Pd", "4i", 0, 0.5, 0.2845], ["Al", "1d", 0.5, 0.5, 0.5]], "relaxed_in": "r²SCAN", "starting_structure": "a calculated one from the Alexandria database"}, "values": {"sites": {"Mg": {"Vzz_1e21_V_per_m2": -0.03}, "Pd1": {"Vzz_1e21_V_per_m2": -5.45, "asymmetry": 0.0, "isotope": "105Pd", "quadrupole_coupling_size_MHz": 87.0, "highest_NQR_line_MHz": 26.1}, "Pd2": {"Vzz_1e21_V_per_m2": 2.98, "asymmetry": 1.0, "isotope": "105Pd", "quadrupole_coupling_size_MHz": 47.6, "highest_NQR_line_MHz": 12.6}, "Al": {"Vzz_1e21_V_per_m2": -0.26, "asymmetry": 0.0, "Vzz_axis": "along c", "isotope": "27Al", "quadrupole_coupling_size_MHz": 0.928, "highest_NQR_line_MHz": 0.278}}}, "ground_state": {"method": "r²SCAN", "program": "our DFT code", "energy_above_hull_meV_per_atom": 97, "magnetic_order": "none"}, "notes_on_the_results": {"notes": ["By Löwdin's projections, Al's p orbital along the axis of Vzz holds 0.75 electrons, and the two across it 0.67 each on average. These counts move charge from anions to cations, so they compare only between sites with like neighbours, and to about 0.03 electron. In our tests an imbalance of under 0.2 electron followed the gradient poorly.", "The gradient at Pd1 and Pd2 is what is left of large parts that cancel. In our repeats of gradients over 0.3 × 10²¹ V/m² that passed our other checks, our DFT code's and VASP's sizes differed by over a quarter at 3 of 36 sites of Pd and 12 of 55 of Pt.", "At Mg, Pd1 and Pd2, a coarser mesh of k-points may change the gradient by up to a quarter, or by 0.04 × 10²¹ V/m² where it is small.", "At Mg the asymmetry comes out as 0.00, and 25Mg's coupling and highest NQR line as 0.126 and 0.038 MHz. Only Vzz is given as a value, and it shows only that the gradient is near zero, since in a metal so small a one may be mostly the k-mesh's noise.", "Where the asymmetry is near 1, Vzz's sign and axis say little."]}, "run_times": {"this_property": ["Our DFT code, r²SCAN single point with electric field gradients (7 atoms, 3,528 k-points): 9 s on 16 vCPUs (AMD EPYC).", "Our DFT code, r²SCAN single point with electric field gradients (7 atoms, 1,690 k-points): 24 s on 4 vCPUs (Intel Xeon).", "Our DFT code, r²SCAN single point (7 atoms, 810 k-points): 12 s on 4 vCPUs (AMD EPYC).", "Together these used 4.8 vCPU-minutes."]}}